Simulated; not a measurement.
{"formula": "TiFeP", "space_group": "P-62m", "property": "magnetic moments under pressure", "method": {"name": "r²SCAN, from cells of slightly less and more volume with the shape and atoms relaxed, at 0 K", "program": "dft", "known_error": "In our tests of r²SCAN on three strongly magnetic metals, the net moment's fall with pressure was within 12% of the measured one in two of them, but three times too small in YFe₂, and in 29 crystals whose d ln m/d ln V was 1 or more, another meta-GGA found no magnetic order in half, and typically differed by a factor of two in the rest."}, "notes": ["The remaining notes are on the crystal's structure and ground state.", "r²SCAN can give a metal moments that are too large, or that the real one lacks, and can choose the wrong order."], "caution": "The crystal's structure or ground state is in some doubt; see the notes after the results.", "structure": {"cell": {"a": 6.195, "c": 3.384}, "sites": [["Ti", "3f", 0.4077, 0, 0], ["Fe", "3g", 0.7463, 0, 0.5], ["P", "1a", 0, 0, 0], ["P", "2d", "1/3", "2/3", 0.5]], "relaxed_in": "r²SCAN", "starting_structure": "a calculated one from the Materials Project"}, "values": {"log_moment_slope_with_log_volume": 1.93, "hydrostatic_bulk_modulus_GPa": 185}, "ground_state": {"method": "r²SCAN", "program": "dft", "energy_above_hull_meV_per_atom": 0, "magnetic_order": "antiferromagnetic"}, "notes_on_the_results": {"notes": ["With 2% less and more volume (steps of 0.02 in ln V), and the shape and atoms relaxed, in the same magnetic order, the pressure changes by +3.87 and −3.51 GPa, which is a bulk modulus of 185 GPa. Each 1% of volume changes a by 0.33% and c by 0.34%.", "The integral of the spin density's size, which is 0.77 μB per atom, changes by −3.78% when squeezed and by +3.92% when stretched, so d ln m/d ln V is 1.93.", "The remaining notes are on the crystal's structure and ground state.", "An estimate puts this formula's other structure higher. It rests on a stored DFT result in the DFT code's r²SCAN.", "A non-collinear magnetic order, of which none was calculated, is likely to be lower.", "In its magnetic order, a distortion shifts atoms by up to 0.02 Å, which is averaged out in the structure that is given."]}, "run_times": {"this_property": ["r²SCAN relaxation in a fixed cell, 6 runs (18 atoms, 396 k-points, spin-polarised): from 73 s (1 step) to 2.0 min (3 steps) on 16 vCPUs (AMD EPYC), summing to 9.8 min."]}}